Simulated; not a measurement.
{"formula": "GdScGeH", "space_group": "I4/mmm", "property": "Bader charges", "method": {"name": "r²SCAN, with Bader's analysis of the density", "program": "our DFT code", "known_error": "In our tests on over 100 crystals, our DFT code's and VASP's mean charges of an element differed by 0.01 e in the median, and by about 0.3 e at most, in perchlorates, where our DFT code's match a calculation with all the electrons."}, "notes": ["A Bader charge is not an oxidation state: in a salt it's usually smaller, and in an alloy it also counts how the atoms share the space.", "Our own script averages the atoms' charges, and gives any maximum of the density on a bond between two like atoms of a non-metal or metalloid to those atoms.", "The remaining notes are on the crystal's structure and ground state.", "r²SCAN can choose the wrong magnetic order in a metal."], "caution": "Some of these results are doubtful; see the notes after them.", "values": {"mean_charges_e": null}, "structure": {"cell": {"a": 4.161, "c": 16.494}, "sites": [["Gd", "4e", 0, 0, 0.183], ["Sc", "4c", 0, 0.5, 0], ["Ge", "4e", 0, 0, 0.3854], ["H", "4d", 0, 0.5, 0.25]], "relaxed_in": "r²SCAN", "starting_structure": "a calculated one from the Open Quantum Materials Database"}, "ground_state": {"method": "r²SCAN", "program": "our DFT code", "energy_above_hull_meV_per_atom": 83, "magnetic_order": "antiferromagnetic", "kind_of_order_is_decided_in_this_method": false}, "notes_on_the_results": {"notes": ["A run for this analysis departs from the ground state's: a moment differs by 0.18 μB. So one of the two isn't converged, or they are in different states. For that reason its figures, which follow, don't count as the crystal's values.", "Bader charges, in e, as each element's mean: Gd +1.62, Ge −1.94 and H −0.68.", "The density has maxima away from the nuclei, whose 0.10 electrons per formula unit belong to no atom.", "Some are so faint that a small change of the density could remove them. Sc has +1.10 e with them and about +1.00 without, so its charge is not settled.", "The atoms' regions have mean volumes, in Å³, of: Gd 18.0, Sc 14.4, Ge 30.2 and H 7.9.", "The remaining notes are on the crystal's structure and ground state.", "The magnetic order is undecided, since the lowest states are too close to rank with confidence."]}, "run_times": {"this_property": ["Our DFT code, r²SCAN single point with Bader charges (16 atoms, 288 k-points, spin-polarised): 74 s on 16 vCPUs (AMD EPYC)."]}}